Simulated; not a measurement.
{"property": "capture of carriers at a defect's level", "host": "monoclinic HfO₂", "formula": "HfO2", "space_group": "P2_1/c", "defect": "N on a site of O next to Ta on a site of Hf", "symbol": "N_O–Ta_Hf", "level": "(+3/+2)", "lies_on": "site 2 of O's 2 kinds (3 Hf at a mean 2.08 Å in the crystal)", "method": "Every value is calculated by DFT, and not measured, in our plane-wave PAW DFT code. Each is under its method's name: the screened hybrid HSE06; DD-r²SCAN, which is r²SCAN with a share of 1/ε∞ = 0.22 of unscreened exact exchange; the middle-range hybrid HISS; or plain r²SCAN, whose gap is too narrow. The cell has 144 sites, on r²SCAN's lattice, with one mean-value k-point and smooth cutoffs centred on 510 eV (HSE06 and HISS) and 540 eV (DD-r²SCAN and r²SCAN). Each charge's start came from a search of many sites, shapes and spins in r²SCAN and HSE06, on an earlier build. HSE06 relaxed those starts. To find two states that a downhill path joins, one charge's structure is then given the other charge and relaxed. Each method relaxed both states at those spins, and followed each along the line through the minima, with closed shells kept unpolarised. Lower electronic states were searched for at both minima's structures, and not at the other points. The points take a looser SCF tolerance than the default, which moved a test's energy by under 0.2 meV. Where the carrier leaves its orbital on the defect, the difference of the two curves is extended as a straight line. Levels have Kumagai and Oba's correction (Phys. Rev. B 89, 195205), and count from that method's own band edges. The ions beyond the cell are added, as a second vibration that a point charge displaces, to the relaxation energies, Huang–Rhys factors, light, barriers and cross-sections. Cross-sections follow Alkauskas, Yan and Van de Walle (Phys. Rev. B 90, 075202), on each method's anharmonic curves. All take HSE06's electron–phonon coupling with the bands within 26 meV of the edge, uncorrected for the cell's charge, and a point charge's Sommerfeld factor at HSE06's harmonic mean mass. That analysis is by our own code. There is no spin–orbit coupling, dispersion term, vibrational entropy or narrowing of the gap by vibrations.", "lab_check": {"result": "This kind missed most of the marks that were set before it was compared with measurements. Only its levels passed. The figures are HSE06's, mostly for Si, Ge and GaN, and no gate oxide or silicon nitride was checked.", "levels": "Passed in HSE06 and DD-r²SCAN, and missed in the other two. 55 of 57 were found, and missed by 0.13 eV on average (10% of the gap), and by up to 0.67. DD-r²SCAN's missed by 0.13, HISS's by 0.18 and r²SCAN's by 0.28. Differences within a host missed by 0.14 eV, which is 90% of their mean size, though those over 0.2 eV had the right sign in 93% of pairs. The only three in oxides (Ga₂O₃ and ZnO) were all about 0.4 eV too shallow (34 to 71% of their depth). HSE06's gaps of GaN and AlN are 8% too narrow, and the other hybrids' 5 to 16% too wide. Oxides' gaps may be further off.", "relaxation_energies": "Missed. 20 were too large by 0.17 eV on average (53% of the measured mean), as an offset and not a factor, and the other hybrids' were larger still. In GaN about 0.07 eV of that comes from how the measured ones are defined. Changes within a host were good to 28%, and those over 0.1 eV had the right sign in 96% of pairs. Ten phonon energies were 37% too low, largely as they leave out the ions beyond the cell.", "light": "Missed. All 16 energies were too low, by 0.45 eV on average (17%; DD-r²SCAN's missed by 12% and HISS's by 11%) and by up to 1.3 in ZnO, though changes over 0.2 eV within a host all had the right sign. Ten widths in GaN were within 11% on average, but their order was unreliable.", "cross_sections": "Missed badly. 30 of 44 got a value. The 16 that release under three times their relaxation energy were off by a median factor of 10, and by up to 10⁵. The other 14 were off by a median factor of about 6,000, and by up to 10¹⁰ or more, nearly all too low, as were all 7 at attractive centres.", "barriers": "Missed. The cross-sections' own had a value for only 11, which missed by 0.02 eV on average, or as much as their size. Of the 16 classical barriers on the curves, 8 were under 0.1 eV, and the rest were 0.12 to 2.3 eV. So a high barrier or a small cross-section here doesn't show that the real capture is slow."}, "known_error": "A random sample, of 69 levels of 25 defects, was repeated in HSE06 in a cell about twice as large, at one k-point. In gaps over 2 eV the levels moved by 0.3% of the gap on average, the relaxation energies by 1.5% of their mean and the barriers by 5% of theirs. In narrower gaps those were 1.3%, 7% and 27%, the last mostly in a few cases. Cross-sections typically moved under twofold, but at worst by over 10⁵ (in Ge). By the later, fuller set of those repeats, about one in nine distances between the minima, and one in seven Huang–Rhys factors, moved by 10% or more. Searching 26 crossings in all coordinates changed their barriers by about 20% of their mean, and lowered 5 by over 0.1 eV. In a small cell, VASP's HSE06 repeated 172 sums of the two relaxation energies to 0.3% of their mean in the wider gaps, and to 0.5% in the narrower. In one more it ended in another electronic state, and was 55% higher. A barrier that rests on an extended curve is rough. Searching 61 defects again, with three times the random moves, found a lower state at 7 of their 183 stable charges (4%).", "definitions": "Q is the mass-weighted distance along the straight line from the higher charge's minimum (x = 0) to the lower's (x = 1). A charge's relaxation energy is its energy at the other's structure above its own minimum. Its phonon energy is from the cell's curvature along Q about that minimum, and its Huang–Rhys factor counts the phonons in its relaxation. A barrier on the curves is the least classical energy at which the two states meet, with the carrier at its band's edge. Tunnelling or a crossing off the line can make a real activation energy far lower, and a repulsive centre's field adds to it. Marcus's is (released − λ)²/4λ, for the mean relaxation energy λ, where the two are within twofold. A capture is inverted if it releases more than the final charge's relaxation energy. Light's energies are vertical ones, between the level and that band's edge. They're given where they lie in the gap and both charges keep the carrier on the defect, and don't show that it glows. A width is at half height, for a Gaussian. It takes one vibration along the line for all those in the cell, and so is narrower than they would give wherever soft and stiff ones both take part. A cross-section is for direct capture by many phonons alone, into one final structure, and is the coefficient over √(3kT/m), with the density-of-states mass. It leaves out capture through excited or hydrogen-like states, other vibrations, Auger capture and light, so a real one can be far larger. The carrier is taken to be in its band, though many oxides trap holes by themselves. A host's atom between the sites, with an empty site beside it, has sometimes just swung aside by about 1 Å, with its bonds whole. A small v is a vacancy.", "notes_with_values_in_HSE06_unless_they_name_another_method": ["In this host HSE06 traps a hole with no defect, about 0.11 eV from its band's edge. So a defect binds one only by as much as its level is deeper than that.", "Some of these results are doubtful; see the notes after them."], "band_gap_eV": {"HSE06": 5.72, "DD-r²SCAN": 6.58, "HISS": 6.58, "r²SCAN": 4.59}, "level_above_valence_band_eV": {"HSE06": 1.31, "DD-r²SCAN": 1.78, "HISS": 1.85, "r²SCAN": 0.6}, "distance_between_the_minima_u½Å": {"HSE06": 2.71, "DD-r²SCAN": 2.74, "HISS": 2.77, "r²SCAN": 2.61}, "longest_move_of_an_atom_Å": {"HSE06": 0.15, "DD-r²SCAN": 0.16, "HISS": 0.16, "r²SCAN": 0.16}, "part_of_each_relaxation_energy_from_ions_beyond_the_cell_eV": 0.28, "states": [{"charge": 3, "net_spin_μB": 1, "structure_in_HSE06": "One O lies between the sites, with 1 N at 1.36 Å, 3 Hf at 2.18 to 2.89 Å and 4 O at 2.59 to 2.75 Å. One N lies 0.59 Å from a 3-fold site of O, with 1 O at 1.36 Å, 1 Ta at 2.17 Å and 2 Hf at 2.26 to 2.40 Å. One Ta lies on a 7-fold site of Hf, with 6 O at 1.92 to 2.20 Å and 1 N at 2.17 Å. A 3-fold site of O is empty, 1.09 Å from the O, 2.40 Å from the N and 3.78 Å from the Ta.", "relaxation_is_a_rough_one_from_an_extended_curve_in": "r²SCAN", "relaxation_energy_eV": {"HSE06": 1.28, "DD-r²SCAN": 1.36, "HISS": 1.44, "r²SCAN": 1.1}, "phonon_energy_meV": {"HSE06": 35, "DD-r²SCAN": 35, "HISS": 36, "r²SCAN": 33}, "Huang_Rhys_factor": {"HSE06": 32.0, "DD-r²SCAN": 34.0, "HISS": 36.0, "r²SCAN": 28.0}}, {"charge": 2, "net_spin_μB": 0, "structure_in_HSE06": "One N lies 0.48 Å from a 3-fold site of O, with 1 O at 1.47 Å, 1 Ta at 2.07 Å and 2 Hf at 2.18 to 2.21 Å. One Ta lies on a 7-fold site of Hf, with 6 O at 1.92 to 2.22 Å and 1 N at 2.07 Å. Those two atoms are 2.07 Å apart. Of the host's other atoms, these have drawn together: O–Hf from 3.74 to 2.87 Å.", "relaxation_energy_eV": {"HSE06": 1.33, "DD-r²SCAN": 1.39, "HISS": 1.46, "r²SCAN": 1.22}, "phonon_energy_meV": {"HSE06": 35, "DD-r²SCAN": 36, "HISS": 37, "r²SCAN": 34}, "Huang_Rhys_factor": {"HSE06": 33.0, "DD-r²SCAN": 34.0, "HISS": 35.0, "r²SCAN": 31.0}}], "electron_capture": {"reaction": "N_O–Ta_Hf(+3) + e⁻ → N_O–Ta_Hf(+2)", "centre": "attractive", "energy_released_eV": {"HSE06": 4.41, "DD-r²SCAN": 4.8, "HISS": 4.72, "r²SCAN": 3.99}, "barrier_on_the_curves_eV": {"DD-r²SCAN": "over 2.5"}, "Marcus's_barrier_eV": {"HSE06": 1.84, "DD-r²SCAN": 2.13, "HISS": 1.85, "r²SCAN": 1.72}, "emitted_light_eV": {"HSE06": 3.08, "DD-r²SCAN": 3.41, "HISS": 3.27, "r²SCAN": 2.77}, "its_width_at_0_K_eV": {"HSE06": 0.57, "DD-r²SCAN": 0.58, "HISS": 0.59, "r²SCAN": 0.55}, "absorbed_light_that_frees_the_carrier_eV": {"HSE06": 5.7, "DD-r²SCAN": 6.16, "HISS": 6.17}, "doubts_on_the_cross_section": "In HSE06 the capture releases over three times its relaxation energy, where one vibration gives far too little, and other routes usually take over. An attractive centre often captures much faster through its hydrogen-like states.", "direct_multiphonon_cross_section_at_300_K_cm²": {"HSE06": "under 1e-24", "DD-r²SCAN": "under 1e-24", "HISS": "under 1e-24", "r²SCAN": "under 1e-24"}, "in_HSE06": {"coupling_eV_per_u½Å": 0.03, "coupling_taken_at": "N_O–Ta_Hf(+2)", "Sommerfeld_factor_at_300_K": 31.0}}, "hole_capture": {"reaction": "N_O–Ta_Hf(+2) + h⁺ → N_O–Ta_Hf(+3)", "centre": "repulsive", "energy_released_eV": {"HSE06": 1.31, "DD-r²SCAN": 1.78, "HISS": 1.85, "r²SCAN": 0.6}, "barrier_rests_on_an_extended_curve_in": "r²SCAN", "barrier_on_the_curves_eV": {"HSE06": 0.0, "DD-r²SCAN": 0.04, "HISS": 0.03, "r²SCAN": 0.06}, "Marcus's_barrier_eV": {"HSE06": 0.0, "DD-r²SCAN": 0.03, "HISS": 0.03, "r²SCAN": 0.07}, "emitted_light_eV": {"DD-r²SCAN": 0.42, "HISS": 0.41}, "absorbed_light_that_frees_the_carrier_eV": {"HSE06": 2.64, "DD-r²SCAN": 3.17, "HISS": 3.31, "r²SCAN": 1.82}, "doubts_on_the_cross_section": "A point charge overstates the repulsion of so heavy or weakly screened a carrier.", "direct_multiphonon_cross_section_at_300_K_cm²": {"HSE06": 4e-20, "DD-r²SCAN": 1.7e-20, "HISS": 1.8e-20, "r²SCAN": 3.5e-21}, "its_range_among_the_hybrids_in_decades": 0.4, "in_HSE06": {"coupling_eV_per_u½Å": 0.015, "coupling_taken_at": "N_O–Ta_Hf(+3)", "Sommerfeld_factor_at_300_K": 6.9e-06, "coefficient_at_300_K_cm³_per_s": 2.6e-13, "cross_section_cm²": {"150 K": 1.2e-21, "450 K": 1.8e-19}, "its_activation_energy_near_300_K_eV": 0.11}}, "agreement_between_methods": {"the_level_lies": {"in the gap's lower half": "HSE06, DD-r²SCAN, HISS and r²SCAN"}, "the_lower_barrier_on_the_curves_is": {"the hole's": "HSE06, DD-r²SCAN, HISS and r²SCAN"}, "the_electron's_capture_is": {"inverted": "HSE06, DD-r²SCAN, HISS and r²SCAN"}, "the_hole's_capture_is": {"inverted": "HSE06, DD-r²SCAN and HISS", "not inverted": "r²SCAN"}, "range_of_λ_among_the_hybrids_as_percent_of_its_mean": 10}, "atoms_in_HSE06": {"orbital_that_takes_the_carrier": "By Löwdin's projections at x = 0.5 and one k-point, which can make like atoms differ, it has 52% on N1 (mostly p), 13% on O1 (mostly p) and 8% on Hf2 (mostly d), and 1% on the half of the atoms that is furthest from the defect.", "bonds_and_near_distances_that_change_most_Å_from_+3_to_+2": ["Hf2–N1 2.400 → 2.208", "O1–N1 1.358 → 1.475", "Hf2–O1 2.177 → 2.075", "N1–Ta1 2.170 → 2.071", "O10–Hf3 2.143 → 2.227", "Hf3–N1 2.263 → 2.181"], "columns": "atom | place at x = 0, in Å from the defect's middle | move to x = 1, in Å | moments at x = 0 and 1, in μB | Bader charges likewise", "nearest_atoms": ["O1 | -0.36 -0.63 -0.49 | -0.01 0.01 -0.09 | 0.17 0.00 | -0.85 -0.95", "N1 | -0.39 -0.12 0.77 | -0.09 0.12 -0.01 | 0.57 0.00 | -0.54 -0.94", "Ta1 | 1.09 1.38 1.30 | -0.09 -0.02 -0.04 | 0.01 0.00 | 3.05 3.04", "O2 | -0.23 2.60 1.99 | -0.01 0.03 0.00 | 0.01 0.00 | -1.30 -1.31", "O3 | 2.48 2.42 0.38 | -0.01 -0.02 0.00 | 0.00 0.00 | -1.35 -1.36", "O4 | 1.60 -0.06 2.64 | 0.01 0.00 0.01 | 0.01 0.00 | -1.36 -1.38", "O5 | 0.21 1.92 -0.52 | 0.04 0.05 -0.06 | 0.04 0.00 | -1.33 -1.34", "O6 | 2.09 2.37 2.91 | -0.02 0.00 0.01 | 0.00 0.00 | -1.38 -1.39", "Hf1 | 1.50 -1.73 -1.23 | -0.05 0.01 0.02 | 0.01 0.00 | 2.77 2.77", "Hf2 | -1.64 1.08 -0.89 | 0.04 -0.06 0.04 | 0.06 0.00 | 2.73 2.72", "O7 | 2.11 -0.17 0.12 | -0.01 -0.01 0.00 | 0.00 0.00 | -1.37 -1.38", "Hf3 | -2.02 -1.33 1.77 | 0.07 0.04 -0.05 | 0.01 0.00 | 2.76 2.76", "O8 | -2.41 -0.15 -2.46 | -0.02 0.00 -0.01 | 0.00 0.00 | -1.41 -1.41", "Hf4 | -1.13 -1.36 -3.61 | -0.01 0.01 0.01 | 0.00 0.00 | 2.75 2.75", "O9 | -0.26 -2.38 2.04 | 0.00 -0.05 0.03 | 0.05 0.00 | -1.33 -1.35", "O10 | -3.03 -2.81 2.96 | 0.00 -0.01 -0.01 | 0.00 0.00 | -1.40 -1.41"]}, "curves_in_HSE06": {"columns": "x | Q in u½Å | the cell's energy in eV above its own minimum, of N_O–Ta_Hf(+3) | of N_O–Ta_Hf(+2). Brackets mark a point that the curve leaves out, as one charge's electrons are changing their state there or before it, and a dash one that wasn't obtained.", "points": ["-1.56 | -4.23 | 2.597 | 6.415", "-1.14 | -3.10 | 1.400 | 4.611", "-0.75 | -2.04 | 0.602 | 3.133", "-0.37 | -1.00 | 0.143 | 1.938", "0.00 | 0.00 | 0.000 | 1.051", "0.25 | 0.68 | 0.065 | 0.596", "0.50 | 1.36 | 0.258 | 0.267", "0.75 | 2.04 | 0.573 | 0.067", "1.00 | 2.71 | 1.000 | 0.000", "1.36 | 3.69 | (1.749) | 0.144", "1.74 | 4.71 | (2.267) | 0.605", "2.11 | 5.74 | – | 1.406", "2.50 | 6.80 | – | 2.606"]}, "host_crystal": {"primitive_cell_Å": ["5.1136 0.0000 -0.0068", "0.0000 5.1816 0.0000", "-0.8647 0.0000 5.2237"], "supercell_matrix": [[-1, 2, -1], [1, 2, 1], [2, -1, -1]], "nearest_image_Å": 12.4, "means_over_directions_in_r²SCAN": {"optical_permittivity": 4.55, "static_permittivity": 17.6, "mean_longitudinal_optical_phonon_meV": 83}, "masses_of_one_band_and_valley_in_HSE06": {"electron": {"density_of_states": 1.6, "harmonic_mean": 1.3}, "hole": {"density_of_states": 3.1, "harmonic_mean": 2.7}}}, "notes_on_the_results": {"notes_with_values_in_HSE06_unless_they_name_another_method": ["This N_O–Ta_Hf(+3) lies 0.21 eV above the lowest that was found at that charge, and so is metastable. The level between the two charges' lowest states is at 1.52 eV from the valence band's edge.", "N_O–Ta_Hf(+2) is never the lowest charge (a negative U), by at least 0.10 eV: +3 and 0 are equal at 1.42 eV from the valence band's edge, though their lowest states and its own aren't all on one kind of site.", "In the search for starts this pair at +3 lay above its separated parts at every Fermi level, so there it isn't bound, and would last only while they can't move."]}, "run_times": ["HSE06 relaxation and search for lower electronic states in our DFT code, 4 runs (144 atoms): 31 to 41 s each on one H100.", "HSE06 in our DFT code: both charges' relaxations, the points of both curves, and the searches for lower electronic states (144 atoms): 313 s on one H100.", "HSE06 relaxation of the perfect supercell, and band edges in the primitive cell, in our DFT code (144 atoms): 19 s on one H200.", "HSE06 electron–phonon couplings with the band edges in our DFT code (144 atoms): 180 s on one H100.", "DD-r²SCAN in our DFT code: both charges' relaxations, the points of both curves, and the searches for lower electronic states (144 atoms): 288 s on one H100.", "DD-r²SCAN relaxation of the perfect supercell, and band edges in the primitive cell, in our DFT code (144 atoms): 17 s on one H200.", "HISS in our DFT code: both charges' relaxations, the points of both curves, and the searches for lower electronic states (144 atoms): 304 s on one H100.", "HISS relaxation of the perfect supercell, and band edges in the primitive cell, in our DFT code (144 atoms): 49 s on one H200.", "r²SCAN in our DFT code: both charges' relaxations, the points of both curves, and the searches for lower electronic states (144 atoms): 1,298 s on 32 vCPUs (AMD EPYC 9755).", "r²SCAN relaxation of the perfect supercell, and band edges in the primitive cell, in our DFT code (144 atoms): 20 s on 32 vCPUs (AMD EPYC)."]}